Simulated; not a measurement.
{"conductor": "Cu (fcc)", "grain_boundary": "asymmetric 52.2° boundary (3 -4 0)/(2 -11 10) (Σ75)", "guest": "N", "series": ["One N atom in each repeat of the asymmetric 52.2° boundary (3 -4 0)/(2 -11 10) (Σ75) of Cu (fcc)"], "method_of_the_energies": "Plane-wave PAW DFT in our DFT code, at 0 K, without vibrations or spin–orbit coupling. The periodic cell has 251 atoms, and two boundaries about 15 Å apart, which an inversion makes alike. r²SCAN relaxed its atoms (to 0.015 eV/Å, on a coarser mesh, and without the program's test for saddles) and its third vector. The energies are single points on a mesh of 20 k-points in the whole zone, in a single layer along the normal, with a Gaussian smearing of 0.15 eV extrapolated to none, and with the search for lower electronic states on. Those in PBEsol and RPBE are on r²SCAN's structures, scaled evenly to each method's own bulk volume. The plane waves fade out smoothly around 540 eV in r²SCAN, 510 eV in PBEsol and 510 eV in RPBE. The segregation energy is the cost of moving the guest to the boundary from the perfect crystal, so a negative one favours the boundary. In the perfect crystal the guest has the lowest of 3 forms that r²SCAN relaxed, in holes that a learned potential proposed or in an atom's place. That cell is fixed, and has 144 sites and 78 k-points. Any of the host's atoms that are gained or lost count at the bulk's energy. The clean boundary has the same cutoffs and k-points.", "method_of_the_resistance": "Landauer transmission at zero bias between two semi-infinite perfect crystals, from plane-wave PAW DFT in our DFT code, in r²SCAN, PBEsol and LAK (the meta-GGA of Lebeda, Aschebrock and Kümmel), all on one structure. The junction's potential comes from a slab of 379 atoms, with about 15 Å or more of each crystal, k-points that span 38 Å or more, a Gaussian smearing of 0.1 eV and no search for lower electronic states. Each crystal's potential comes from a bulk run of its own. The plane waves fade out smoothly around 540 eV in r²SCAN, 510 eV in PBEsol and 570 eV in LAK. The conductance per area, G, is averaged over the electrons' energies at 300 K, with the atoms at rest, and is summed over 62 inequivalent k-points in r²SCAN, on a fixed mesh of 12×10. With G₁ and G₂ the perfect crystals' ballistic conductances, the specific resistance is 1/G − (1/G₁ + 1/G₂)/2, a formula that takes the arriving electrons' directions to be randomised. 1 fΩ m² is 10⁻¹⁵ Ω m². The junction is one boundary of the periodic cell, cut midway to the next on each side, and not relaxed again. The program's second, refined self-consistent run was left out.", "structure_found_by": "The clean boundary is the lowest that r²SCAN relaxed after a search on learned potentials. The learned potential PET-MAD relaxed one N atom in each of 176 of the boundary's holes, which gave 90 unlike sites that lie within 4 Å of its plane and beside a disturbed atom. This series takes that potential's three lowest, and others spread evenly over its ranks. This one was number 2 from the lowest, and r²SCAN relaxed it, with no annealing. The guests repeat with the cell.", "tests": "For three lone O and C atoms at such boundaries in Ru and Cu, finer meshes at the boundary changed the segregation energy by at most 0.025 eV (2.5%). A finer sum over k-points, with 15 Å of each crystal in place of 11, changed the added resistance by at most 3% of itself. Thicker grains weren't tested with a guest. Without one, grains about 1.7 times as thick changed the resistance by 7% in MoSi2, by 4% in Cu and by under 2% in seven other conductors. On 15 ordered grain boundaries in 11 conductors, 25 Å of each crystal in the slab changed the resistance by at most 0.5%. As a second code, SIESTA with TBtrans repeated 21 of our smaller general boundaries and faults in PBEsol, on the same structures and by the same formula. Of those, 9 had guests, and all were drawn at random. Our DFT code's whole resistance differed from SIESTA's by a median 0.9%, and by at most 19%.", "lab_check": "We found no usable measurement of what a known amount of an impurity adds to a boundary's resistance. On elemental metals' clean boundaries this method missed its lab check, as in earlier studies, since real polycrystals resisted up to several times as much. These energies haven't been compared with measurements.", "geometry": {"chosen": "At random, from the boundaries with unlike planes on the two sides that fit a small periodic cell, are turned by over 15° and lie over 10° from a symmetric one, leaving out those near Σ3 to Σ11. It stands for a general boundary, but isn't a draw from a real film's.", "lower grain": {"plane": "(3 -4 0)", "along_x": "[4 3 1]"}, "upper grain": {"plane": "(2 -11 10)", "along_x": "[5 0 -1]"}, "disorientation_deg": 52.2, "that_smallest_equivalent_rotation's_axis_from_the_boundary's_normal_deg": 90, "sigma": 75, "largest_strain_of_either_grain_in_the_plane_percent": 0.0, "r²SCAN_lattice_constants_A": [3.576, 3.576, 3.576]}, "doubts": ["Some of these results are doubtful; see the notes after them."], "guests_per_nm2": 1.04, "segregation_energy_eV": {"r²SCAN": -0.73, "PBEsol": -0.75, "RPBE": -0.53}, "resistance": {"r²SCAN": {"specific_resistance_fOhm_m2": 0.304, "conductance_per_fOhm_m2": 0.8616, "perfect_crystal's_ballistic_conductance_per_fOhm_m2": 1.17, "percent_of_channels_reflected": 26.2, "percent_that_must_reflect_for_want_of_a_channel_at_the_same_wavevector_of_this_cell": 3.0, "change_in_the_resistance_on_every_other_k_point_percent": -0.1}, "PBEsol": {"specific_resistance_fOhm_m2": 0.301, "conductance_per_fOhm_m2": 0.8649, "perfect_crystal's_ballistic_conductance_per_fOhm_m2": 1.17, "percent_of_channels_reflected": 26.0, "percent_that_must_reflect_for_want_of_a_channel_at_the_same_wavevector_of_this_cell": 3.0, "change_in_the_resistance_on_every_other_k_point_percent": -0.1}, "LAK": {"specific_resistance_fOhm_m2": 0.311, "conductance_per_fOhm_m2": 0.8555, "perfect_crystal's_ballistic_conductance_per_fOhm_m2": 1.17, "percent_of_channels_reflected": 26.6, "percent_that_must_reflect_for_want_of_a_channel_at_the_same_wavevector_of_this_cell": 3.0, "change_in_the_resistance_on_every_other_k_point_percent": -0.4}}, "its_range_across_methods_as_percent_of_their_mean": 3.5, "resistivity_that_one_such_boundary_across_a_line_every_10_nm_would_add_uOhm_cm": {"r²SCAN": 3.04, "PBEsol": 3.01, "LAK": 3.11}, "the_clean_boundary": {"r²SCAN_energy_J_m2": 0.93, "specific_resistance_fOhm_m2": {"r²SCAN": 0.196, "PBEsol": 0.195, "LAK": 0.202}}, "added_resistance": {"fOhm_m2": {"r²SCAN": 0.109, "PBEsol": 0.106, "LAK": 0.11}, "as_percent_of_the_clean": {"r²SCAN": 55.4, "PBEsol": 54.1, "LAK": 54.4}, "agreement": "Every method has the resistance rise.", "fOhm_m2_on_every_other_k_point": {"r²SCAN": 0.105, "PBEsol": 0.103, "LAK": 0.107}}, "the_boundary": {"about": "In r²SCAN, against the perfect crystal with as many atoms. An atom is disturbed if its dozen or so nearest neighbours lie, as a root mean square, over 0.25 Å from their places on either side. Those counts, the distances and the holes are of the host's atoms alone. A guest's neighbours reach to 1.25 times its shortest bond to another element, allowing for the atoms' sizes.", "guests": [{"height_over_the_boundary's_plane_A": 0.0, "neighbours_A": [["Cu", 1.96], ["Cu", 1.97], ["Cu", 1.97], ["Cu", 2.01], ["Cu", 2.09], ["Cu", 2.09]], "Voronoi_volume_A3": 8.6, "Bader_charge_e": -1.18}], "the_guest_in_the_bulk": {"sort": "an added atom", "neighbours_A": [["Cu", 1.91], ["Cu", 1.91], ["Cu", 1.91], ["Cu", 1.91], ["Cu", 1.92], ["Cu", 1.92]], "Voronoi_volume_A3": 7.0, "Bader_charge_e": -1.26}, "farthest_that_a_host_atom_moved_A": 0.44, "with_the_guests": {"repeat's_area_A2": 95.9, "excess_volume_A3_per_A2": 0.26, "disturbed_atoms_per_nm2": 40.7, "thickness_of_their_layer_A": 6.1, "change_in_pairs_within_3.05_A_per_nm2": {"Cu–Cu": -14.6}, "shortest_distances_A": {"Cu–Cu": {"here": 2.29, "in_the_bulk": 2.53}}, "roomiest_hole's_distance_to_its_atoms_A": {"here": 1.99, "in_the_bulk": 1.79}}, "clean": {"repeat's_area_A2": 95.9, "excess_volume_A3_per_A2": 0.21, "disturbed_atoms_per_nm2": 38.6, "thickness_of_their_layer_A": 5.9, "change_in_pairs_within_3.05_A_per_nm2": {"Cu–Cu": -10.4}, "shortest_distances_A": {"Cu–Cu": {"here": 2.29, "in_the_bulk": 2.53}}, "roomiest_hole's_distance_to_its_atoms_A": {"here": 2.0, "in_the_bulk": 1.79}}}, "structure": {"repeat_in_the_plane_A": [[9.1162, 0.0, 0.0], [2.1037, 10.5187, 0.0]], "lower_crystal": {"fills_the_heights_below_A": -0.179, "vectors_A": [[0.7012, 3.5062, 0.0], [-8.415, 3.5062, 0.0], [-2.4544, 0.4909, 0.3576]], "atoms_A": [["Cu", 0.0, 0.0, 0.0]]}, "atoms_between_A": [["Cu", 0.696, 3.503, -0.017], ["Cu", 0.0, 0.0, 0.0], ["Cu", 1.408, 7.015, 0.017], ["Cu", 8.06, 7.501, 0.356], ["Cu", 6.653, 0.489, 0.359], ["Cu", 7.363, 4.005, 0.366], ["Cu", 5.607, 7.991, 0.708], ["Cu", 4.205, 0.98, 0.718], ["Cu", 4.911, 4.492, 0.722], ["Cu", 2.449, 4.984, 1.056], ["Cu", 1.751, 1.468, 1.06], ["Cu", 3.155, 8.484, 1.077], ["Cu", 8.397, 1.962, 1.413], ["Cu", 9.118, 5.484, 1.436], ["Cu", 9.806, 8.971, 1.44], ["Cu", 5.957, 2.464, 1.791], ["Cu", 7.348, 9.451, 1.794], ["Cu", 6.66, 5.97, 1.798], ["Cu", 4.2, 6.458, 2.131], ["Cu", 3.508, 2.951, 2.151], ["Cu", 4.898, 9.943, 2.153], ["Cu", 1.038, 3.442, 2.45], ["Cu", 2.434, 10.436, 2.484], ["Cu", 1.75, 6.958, 2.523], ["Cu", 7.718, 3.962, 2.863], ["Cu", 6.979, 0.399, 2.864], ["Cu", 8.407, 7.433, 2.871], ["Cu", 4.54, 0.896, 3.212], ["Cu", 5.936, 7.91, 3.222], ["Cu", 5.269, 4.452, 3.247], ["Cu", 2.793, 4.927, 3.528], ["Cu", 2.094, 1.386, 3.545], ["Cu", 3.484, 8.407, 3.594], ["Cu", 8.721, 1.89, 3.864], ["Cu", 9.481, 5.439, 3.954], ["Cu", 10.14, 8.894, 3.959], ["Cu", 6.301, 2.417, 4.249], ["Cu", 7.664, 9.339, 4.321], ["Cu", 7.021, 5.937, 4.345], ["Cu", 4.514, 6.392, 4.636], ["Cu", 3.89, 2.892, 4.651], ["Cu", 5.22, 9.842, 4.678], ["Cu", 1.363, 3.358, 4.867], ["Cu", 2.758, 10.374, 4.954], ["Cu", 2.097, 6.9, 5.099], ["Cu", 8.062, 3.941, 5.357], ["Cu", 7.283, 0.319, 5.364], ["Cu", 8.78, 7.36, 5.426], ["Cu", 4.856, 0.821, 5.657], ["Cu", 6.197, 7.794, 5.794], ["Cu", 5.661, 4.47, 5.826], ["Cu", 3.072, 4.773, 5.959], ["Cu", 2.486, 1.339, 5.997], ["Cu", 3.774, 8.376, 6.195], ["Cu", 9.008, 1.819, 6.28], ["Cu", 10.454, 8.925, 6.502], ["Cu", 9.813, 5.364, 6.521], ["Cu", 6.593, 2.334, 6.638], ["Cu", 7.936, 9.178, 6.804], ["Cu", 7.488, 6.059, 7.077], ["Cu", 4.542, 6.255, 7.112], ["Cu", 1.564, 3.155, 7.233], ["Cu", 5.497, 9.824, 7.249], ["Cu", 4.283, 2.951, 7.271], ["Cu", 3.123, 10.444, 7.36], ["Cu", 2.236, 7.007, 7.723], ["Cu", 8.218, 3.725, 7.809], ["Cu", 5.301, 0.665, 8.006], ["Cu", 7.857, 0.644, 8.057], ["Cu", 5.982, 7.678, 8.339], ["Cu", 2.762, 4.746, 8.355], ["Cu", 9.088, 7.752, 8.46], ["Cu", 2.85, 1.434, 8.52], ["Cu", 5.956, 4.899, 8.545], ["N", 8.76, 9.697, 8.563], ["Cu", 9.556, 5.443, 8.993], ["Cu", 3.706, 8.664, 9.007], ["Cu", 6.356, 2.57, 9.012], ["Cu", 0.821, 2.993, 9.447], ["Cu", 4.081, 6.268, 9.557], ["Cu", 0.934, 0.505, 9.609], ["Cu", 7.246, 9.271, 9.749], ["Cu", 4.244, 3.58, 9.811], ["Cu", 7.45, 6.541, 9.896], ["Cu", 10.281, 9.555, 9.983], ["Cu", 4.634, 1.21, 10.159], ["Cu", 7.796, 4.12, 10.245], ["Cu", 1.817, 7.133, 10.248], ["Cu", 8.101, 1.647, 10.441], ["Cu", 2.192, 4.671, 10.723], ["Cu", 5.012, 10.173, 10.734], ["Cu", 5.449, 7.771, 10.833], ["Cu", 2.506, 2.138, 10.947], ["Cu", 5.686, 5.188, 11.111], ["Cu", 8.825, 8.129, 11.327], ["Cu", 6.407, 0.207, 11.432], ["Cu", 6.04, 2.733, 11.442], ["Cu", 9.202, 5.693, 11.543], ["Cu", 3.166, 8.751, 11.598], ["Cu", 9.527, 3.218, 11.864], ["Cu", 0.745, 0.713, 11.952], ["Cu", 3.598, 6.268, 11.988], ["Cu", 3.912, 3.743, 12.301], ["Cu", 6.759, 9.265, 12.304], ["Cu", 7.088, 6.737, 12.454], ["Cu", 4.267, 1.238, 12.492], ["Cu", 7.439, 4.272, 12.755], ["Cu", 10.249, 9.721, 12.761], ["Cu", 1.499, 7.256, 12.863], ["Cu", 7.781, 1.748, 12.92], ["Cu", 1.823, 4.779, 13.193], ["Cu", 4.62, 10.261, 13.3], ["Cu", 4.976, 7.794, 13.334], ["Cu", 2.157, 2.272, 13.412], ["Cu", 5.325, 5.291, 13.623], ["Cu", 8.501, 8.29, 13.833], ["Cu", 6.044, 0.279, 13.881], ["Cu", 5.673, 2.801, 13.889], ["Cu", 8.846, 5.809, 14.075], ["Cu", 2.887, 8.81, 14.274], ["Cu", 9.181, 3.311, 14.345], ["Cu", 0.418, 0.801, 14.395], ["Cu", 3.232, 6.322, 14.505], ["Cu", 3.558, 3.826, 14.799], ["Cu", 6.378, 9.33, 14.801], ["Cu", 3.908, 1.33, 14.917], ["Cu", 6.734, 6.832, 14.955]], "upper_crystal": {"fills_the_heights_above_A": 15.102, "vectors_A": [[9.1162, 0.0, 0.0], [2.1037, 10.5187, 0.0], [0.3506, -2.5011, 0.1192]], "atoms_A": [["Cu", 6.733, 6.837, 15.042]]}}, "notes_on_the_results": {"doubts": ["Atoms in the middle between the two boundaries lie up to 0.2 Å from the crystal's sites, so the junction is strained where it meets the perfect crystals, and a longer cell may give other values."]}, "run_times": ["relaxations of the guest in the boundary's holes, on the learned potential PET-MAD (251 atoms): 822 s on 32 vCPUs (Intel Xeon).", "r²SCAN relaxation of the boundary with its guest, in our DFT code (251 atoms): 425 s on 16 vCPUs (Intel Xeon).", "r²SCAN single points of the grains' perfect crystals, in our DFT code, 2 runs (1 atoms): 8 to 14 s each on one H200.", "r²SCAN relaxation of the clean boundary, in our DFT code (249 atoms): 11 s on one H200.", "relaxations of the guest in the perfect crystal's holes, on the learned potential PET-MAD (145 atoms): 113 s on 32 vCPUs (AMD EPYC).", "r²SCAN relaxation of the guest in the perfect crystal, in our DFT code, 3 runs (144 to 145 atoms): 12 to 23 s each on one H200.", "r²SCAN single point of the perfect supercell, in our DFT code (144 atoms): 45 s on 16 vCPUs (AMD EPYC).", "r²SCAN single point of the guest in the perfect crystal, in our DFT code (145 atoms): 91 s on one H200.", "r²SCAN single point of the perfect supercell, in our DFT code (144 atoms): 127 s on one H200.", "PBEsol relaxation of the bulk, in our DFT code (1 atoms): 6 s on 16 vCPUs (AMD EPYC).", "PBEsol single point of the guest in the perfect crystal, in our DFT code (145 atoms): 57 s on one H200.", "PBEsol single point of the perfect supercell, in our DFT code (144 atoms): 35 s on one H200.", "RPBE relaxation of the bulk, in our DFT code (1 atoms): 6 s on 16 vCPUs (AMD EPYC).", "RPBE single point of the guest in the perfect crystal, in our DFT code (145 atoms): 77 s on one H200.", "RPBE single point of the perfect supercell, in our DFT code (144 atoms): 41 s on one H200.", "r²SCAN single point of the bicrystal with its guests, in our DFT code (251 atoms): 90 s on one H100.", "PBEsol single point of the bicrystal with its guests, in our DFT code (251 atoms): 63 s on one H100.", "PBEsol single points of the grains' perfect crystals, in our DFT code (1 atoms): 14 s on one H200.", "RPBE single point of the bicrystal with its guests, in our DFT code (251 atoms): 77 s on one H100.", "RPBE single points of the grains' perfect crystals, in our DFT code (1 atoms): 12 s on one H200.", "r²SCAN single point of the bicrystal, in our DFT code (249 atoms): 128 s on one H200.", "PBEsol single point of the bicrystal, in our DFT code (249 atoms): 43 s on one H200.", "RPBE single point of the bicrystal, in our DFT code (249 atoms): 45 s on one H200.", "r²SCAN transmission in our DFT code (379 atoms): 264 s on one H100.", "PBEsol transmission in our DFT code (379 atoms): 290 s on one H100.", "LAK transmission in our DFT code (379 atoms): 297 s on one H100.", "r²SCAN transmission in our DFT code (378 atoms): 236 s on one H200.", "PBEsol transmission in our DFT code (378 atoms): 226 s on one H200.", "LAK transmission in our DFT code (378 atoms): 264 s on one H200.", "r²SCAN relaxation of the boundary with its guests taken out again, in our DFT code (249 atoms): 15 s on one H100."]}